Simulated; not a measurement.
{"series": "Ni in place of Ge at the dislocations of Ge", "what_changes": "the dislocation", "about": "These values are gathered from the members' own records, and the series may have further members that aren't given here. A pair of members is compared in the methods that have both. The methods disagree on it if two put it in opposite orders, each by more than any stated margin, and it's otherwise too close to tell if one is within that margin. Signs are counted likewise. A percentage is null where the mean size is within the margin. Agreement between methods doesn't show that they're right.", "quantities": [{"quantity": "the binding energy at the best place found, with the Fermi level at mid-gap unless a note says otherwise, in eV (positive for attraction)", "methods_and_checks": ["Plane-wave PAW DFT, on periodic arrays of dislocations 1 to 4 nm apart. r²SCAN relaxed the structures, and the other methods are single points. This kind of calculation missed its small check against measurements. In Si, r²SCAN binds neutral O 44% and neutral B 90% more strongly than measured, and neutral Au 53% more weakly, though measurements average over sites. A weaker check of sites, mostly against images of nitride alloys, passed with 9 of 10: in eight cases in GaN, AlN and diamond (four from one experiment) r²SCAN puts the solute on the observed side of the core, as its size alone would, and in GaN it picks the dislocation that gathers more Al, but not the one that gathers more Mg. Binding energies in other hosts, and the charge levels, are unchecked."], "members": [{"member": "30° Shockley partial", "note": "Its charge is −2 at the core and −1 in the perfect crystal. Its record lists doubts.", "r²SCAN": 0.72, "HSE06": 0.92, "dielectric-dependent r²SCAN hybrid": 0.75}, {"member": "90° Shockley partial (double period)", "note": "Its charge is −2 at the core and −1 in the perfect crystal. Its record lists doubts.", "r²SCAN": 0.87, "HSE06": 1.06, "dielectric-dependent r²SCAN hybrid": 0.9}, {"member": "90° Shockley partial (single period)", "note": "Its charge is −1 at the core and −1 in the perfect crystal. Its record lists doubts.", "r²SCAN": 1.06, "HSE06": 1.29, "dielectric-dependent r²SCAN hybrid": 1.1}, {"member": "perfect screw dislocation (glide set)", "note": "Its charge is −1 at the core and −1 in the perfect crystal. Its Fermi level is 48% of the way up the gap. In r²SCAN the clean cell would itself take up charge at that Fermi level, so the neutral line isn't the true reference there. Its record lists other doubts.", "r²SCAN": 0.95, "HSE06": 1.09, "dielectric-dependent r²SCAN hybrid": 0.96}], "agreement": {"margin": 0.03, "all methods": {"on_each_member's_sign": {"agree": 4, "disagree": 0}, "on_each_pair's_order": {"agree": 5, "disagree": 0, "too_close_to_tell": 1}}, "HSE06 against r²SCAN": {"on_each_member's_sign": {"agree": 4, "disagree": 0}, "on_each_pair's_order": {"agree": 5, "disagree": 0, "too_close_to_tell": 1}, "mean_difference": 0.19, "mean_absolute_difference_as_percent_of_the_mean_size": 21.1, "mean_absolute_difference_in_changes_between_members_as_percent_of_their_mean_size": 25.5}, "dielectric-dependent r²SCAN hybrid against r²SCAN": {"on_each_member's_sign": {"agree": 4, "disagree": 0}, "on_each_pair's_order": {"agree": 6, "disagree": 0}, "mean_difference": 0.0275, "mean_absolute_difference_as_percent_of_the_mean_size": 3.1, "mean_absolute_difference_in_changes_between_members_as_percent_of_their_mean_size": 8.2}}}]}